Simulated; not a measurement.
{"formula": "SnI2", "space_group": "C2/m", "property": "Bader charges", "method": {"name": "r²SCAN+rVV10, with Bader's analysis of the density", "program": "our DFT code", "known_error": "In our tests on over 100 crystals, our DFT code's and VASP's mean charges of an element differed by 0.01 e in the median, and by about 0.3 e at most, in perchlorates, where our DFT code's match a calculation with all the electrons."}, "notes": ["Sites are numbered by element in the order of the structure's list, and are given only where an element's atoms differ by 0.05 e or more.", "A Bader charge is not an oxidation state: in a salt it's usually smaller, and in an alloy it also counts how the atoms share the space.", "Our own script averages the atoms' charges, and gives any maximum of the density on a bond between two like atoms of a non-metal or metalloid to those atoms.", "The values leave out spin–orbit coupling.", "The remaining notes are on the crystal's structure and ground state.", "The gap of a halide in r²SCAN+rVV10 is typically 25 to 35% too narrow, by our tests.", "With spin–orbit coupling a gap in r²SCAN+rVV10 is usually too narrow, so it needn't be nearer the real one than the gap without."], "values": {"mean_charges_e": {"Sn": 0.98, "I": -0.49}, "charges_of_unlike_sites_e": {"I1": -0.48, "I2": -0.53, "I3": -0.46}, "mean_basin_volumes_Å3": {"Sn": 25.8, "I": 44.7}}, "structure": {"cell": {"a": 14.224, "b": 4.447, "c": 10.924, "beta": 92.15}, "sites": [["Sn", "2a", 0, 0, 0], ["Sn", "4i", 0.267, 0, 0.308], ["I", "4i", 0.0787, 0, 0.7308], ["I", "4i", 0.3528, 0, 0.9224], ["I", "4i", 0.3604, 0, 0.5609]], "relaxed_in": "r²SCAN+rVV10", "starting_structure": "a calculated one from the Materials Project"}, "ground_state": {"method": "r²SCAN+rVV10", "program": "our DFT code", "energy_above_hull_meV_per_atom": 0, "magnetic_order": "none"}, "run_times": {"this_property": ["Our DFT code, r²SCAN+rVV10 single point with Bader charges (9 atoms, 108 k-points): 35 s on 4 vCPUs (AMD EPYC)."]}}